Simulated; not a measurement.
{"formula": "NaBaPtH3", "space_group": "P6_3/mmc", "property": "effective masses", "method": {"name": "r²SCAN without spin–orbit coupling or phonons, as the bare bands' conductivity masses, averaged over each edge's carriers at 300 K", "program": "The DFT code and BoltzTraP2 26.3.1", "known_error": "In our tests against HSE06 with spin–orbit coupling, r²SCAN's mean masses were 8% off for the electrons of 12 semiconductors and 13% off for the holes of nine, which were mostly too light."}, "notes": ["A carrier's mass is the harmonic mean over directions.", "The distance to the next band is the least at one k-point, among the states within 0.1 eV of the edge.", "Coordinates of k are in the reciprocal axes of the conventional cell.", "The remaining notes are on the crystal's structure and ground state.", "The gap in r²SCAN is typically 20 to 30% too narrow, by our tests."], "structure": {"cell": {"a": 6.065, "c": 6.173}, "sites": [["Na", "2a", 0, 0, 0], ["Ba", "2c", "1/3", "2/3", 0.25], ["Pt", "2d", "1/3", "2/3", 0.75], ["H", "6h", 0.8282, 0.6564, 0.25]], "relaxed_in": "r²SCAN", "starting_structure": "a calculated one from the Alexandria database"}, "values": {"electron_mass_mₑ": 0.4, "electron_masses_by_direction_mₑ": {"in the ab plane": 0.56, "along c": 0.26}, "electron_density_of_states_mass_mₑ": 0.65, "effective_density_of_conduction_states_at_300_K_per_cm3": 1.3e+19, "conduction_bottom_at": "near k = (0, 0, 0.36)", "distance_to_the_next_conduction_band_eV": 0.41, "hole_mass_mₑ": 0.9, "hole_masses_by_direction_mₑ": {"in the ab plane": 0.75, "along c": 1.4}, "hole_density_of_states_mass_mₑ": 1.9, "effective_density_of_valence_states_at_300_K_per_cm3": 6.6e+19, "valence_top_at": "M", "distance_to_the_next_valence_band_eV": 0.55}, "ground_state": {"method": "r²SCAN", "program": "dft", "energy_above_hull_meV_per_atom": 30, "magnetic_order": "none"}, "run_times": {"this_property": ["r²SCAN single point with band energies, 2 runs (12 atoms, 4×4×4 k-mesh): 9 s (bands at 1 k-point) and 14 s (bands at 32 k-points) on 4 vCPUs (Intel Xeon).", "r²SCAN single point with band energies, 5 runs (12 atoms, 4×4×4 k-mesh): from 6 s (bands at 188 k-points) to 25 s (bands at 244 k-points) on 16 vCPUs (Intel Xeon), summing to 60 s.", "BoltzTraP2, band interpolation and Boltzmann transport (12 atoms, 4 bands, 661 irreducible k-points): 35 s on 4 vCPUs (AMD EPYC).", "Together these used 20 vCPU-minutes."]}}